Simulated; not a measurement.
{"step": "RuO4* → RuO3* + O*", "covered_by": "Si*, 12 in the cell, or 11.8 a nm²", "face": "Ru(0001)", "about": "Part of a network of reactions for the thermal atomic layer deposition of Ru on itself. The slab was cut from the crystal at rev-vdW-DF2's lattice (a = 2.711, c = 4.276 Å), and is 6.4 Å thick, with its lowest 50% of atoms held. In rev-vdW-DF2's tests of this slab with Cl, CO and an adatom, a finer k-mesh than the energies' moved an energy of adsorption by up to 0.01 eV (0.5%), a wider cell (where the site was the same) by 0.01 eV (0.6%), and more held layers by 0.07 eV (3.3%), where the percentages are of those energies' mean size.", "method": "Plane-wave PAW DFT in our DFT code. rev-vdW-DF2 made the structures and vibrations, from starts that learned potentials proposed, and r²SCAN+rVV10, optB88-vdW and RPBE are single points on those structures. optB88-vdW is close kin to rev-vdW-DF2, so their agreement shows little. RPBE has no dispersion, so it binds large fragments too weakly, to the slab and to each other. A star marks what is adsorbed. Energies are electronic, with no zero-point energy unless they say so. PET-MAD ran with D3 dispersion. The slab is Ru64, with its lowest 32 atoms held, in a cell of 1.02 nm² by 22.5 Å, with a dipole correction. Its k-mesh is 2×2 shifted for structures and 3×3 shifted for energies, which are extrapolated from a Gaussian smearing of 0.2 eV. Each energy had a search for lower electronic states. rev-vdW-DF2's also tested for a magnet, and the other methods have spin only where it found one. In a bond or a structure the slab's atoms are marked (s) and the layer's (l), and z is from the slab's highest atom under the layer alone. Atoms count as bonded within 1.22 times the sum of their covalent radii plus 0.1 Å, and hollows of different stacking aren't told apart. Wavenumbers are with the slab held still, so by the reduced mass the stretch of a bond to one of its atoms is too low, by up to about half where that atom is much the lighter. The layer is held still too, so the stretch of a heavy atom's bond to one of its light atoms can be several times too low. The layer serves as the surface. Its atoms stay near their places in the lowest arrangement found in which all touch the slab, and none of the slab's moves by over about 1.8 Å. Each energy is taken against that layer alone. Whatever the equation names is added to the whole layer. Whether such a layer would form, or last at a process's temperature, isn't tested here. Each reactant and product is at its lowest found, in a cell of its own with the whole layer.", "the_layer_alone_in_rev-vdW-DF2": {"copies_by_their_bonds": {"Si to 3 Ru": 12}, "contacts_of_bonding_length_between_copies": {"Si–Si": 16}}, "search": "The learned potential PET-MAD began 36 scans and 80 guesses with the bonds half made, and refined the lowest. DFT tried 1 of its lowest paths, and a lower one may exist. Moves between sites are taken to be faster than the step.", "known_errors": ["Against 15 barriers of small molecules on Ru, Rh, Ir and NiAl, derived from measurements (three are those of functionals that match molecular beams, one of them RPBE), the mean absolute error was 0.41 eV (46% of the mean size) in rev-vdW-DF2, 0.50 (55%) in r²SCAN+rVV10, 0.35 (39%) in optB88-vdW and 0.16 (18%) in RPBE. On average rev-vdW-DF2 put the 7 from the gas 0.56 eV (77%) too low, the 5 splittings on the surface 0.29 eV (31%) too low and the 3 recombinations 0.28 eV (22%) too high. In rev-vdW-DF2, 29 differences between them of over 0.2 eV (0.87 on average) were 58% off, and 86% had the right sign. So rev-vdW-DF2 missed our pass mark (0.2 eV and 25%, with differences under 50% off and 85% right in sign). RPBE met it. Trends between faces are barely tested. No measured case had a halogen, a precursor or a large ligand, or was on Mo or a silicide.", "In all 26 whole reactions that were checked against tabulated enthalpies (of metal halides, carbonyls and RuO₄), all four methods put the way from the gaseous precursor to the film too far uphill, by a mean 1.6 to 1.9 eV a molecule (47% to 57% of the mean size). Their spread doesn't show this error, and how it's shared among the steps is unknown.", "That check is of clean faces. Among spectators only two values were checked, water's binding among O on Ru and CO's barrier to burning among O on Rh (with 0.44 of a layer, against the measured 0.5), and the mean absolute error was 0.18 eV (20% of the mean size) in rev-vdW-DF2, 0.33 (37%) in r²SCAN+rVV10, 0.18 (21%) in optB88-vdW and 0.27 (30%) in RPBE. These are too few for a pass.", "A lower arrangement may exist. A fragment that is no step's reactant has seldom had such a start.", "Of 161 random states and tops on covered faces, a search twice as long from another seed found one lower by over 0.1 eV for 29 (18%), by 1.12 eV at most, and only a higher one for 25. It found one for 1 of the 2 that had none.", "In 14 random cases with no spin in the narrower cells, VASP's r²SCAN+rVV10 gave the saddles' heights over their two ends within 0.008 eV of this program's on average (1.0% of their mean size), and 0.04 eV at worst."], "outcome": "The top is a saddle that was converged on DFT's forces, with a negative curvature along its mode. DFT relaxations from its two sides gave the structures before and after it. Those could stop at 0.05 eV/Å, so either may be a shelf and no true minimum.", "top_above_the_reactants_eV": {"covered": {"rev-vdW-DF2": 0.39, "r²SCAN+rVV10": 0.27, "optB88-vdW": 0.35, "RPBE": 0.24, "range": "0.15 eV, 48% of their mean size (0.12 eV without RPBE)"}}, "top_above_the_free_molecule_eV": {"covered": {"rev-vdW-DF2": -8.25, "r²SCAN+rVV10": -9.78, "optB88-vdW": -8.31, "RPBE": -6.71, "range": "3.07 eV, 37% of their mean size (1.53 eV without RPBE)", "signs": "agree"}, "clean": {"rev-vdW-DF2": -4.57, "r²SCAN+rVV10": -5.36, "optB88-vdW": -4.55, "RPBE": -2.63}}, "rise_of_the_top_from_the_clean_face_eV": {"rev-vdW-DF2": -3.67, "r²SCAN+rVV10": -4.42, "optB88-vdW": -3.76, "RPBE": -4.08, "range": "0.75 eV, 19% of their mean size (0.75 eV without RPBE)", "signs": "agree"}, "rates": {"about": "By transition-state theory, at kT/h over the highest in free energy of the top and the two sides, with no tunnelling, diffusion or count of equivalent paths. Where two fragments meet, a constant is per site, and is to be multiplied by both coverages. The adsorbate's atoms vibrate harmonically on a rigid slab, with imaginary modes and those under 50 cm⁻¹ raised to that, which understates the entropy of what is loosely bound. They leave out the layer's own vibrations and the entropy of its arrangements. The products apart have no energy here, so no rise to them is counted.", "°C": [200, 300, 400], "forward": {"rev-vdW-DF2_zero_point_change_to_the_top_eV": -0.03, "rev-vdW-DF2_prefactor_over_the_top_at_300_°C_per_s": "8.8e+12", "log10_rate_constant_per_s": {"rev-vdW-DF2": [9.1, 9.8, 10.3], "r²SCAN+rVV10": [10.4, 10.9, 11.2], "optB88-vdW": [9.6, 10.2, 10.7], "RPBE": [10.7, 11.1, 11.4], "range": [1.6, 1.3, 1.1], "range_without_RPBE": [1.3, 1.1, 0.9]}}, "from_the_gas": {"about": "Of an ideal gas that is trapped at every collision, and then either leaves or takes this step, on 15 sites a nm².", "collisions_per_site_and_s_at_10_Pa": [6300.0, 5700.0, 5300.0], "log10_chance_per_collision": {"rev-vdW-DF2": [0.0, 0.0, 0.0], "r²SCAN+rVV10": [0.0, 0.0, 0.0], "optB88-vdW": [0.0, 0.0, 0.0], "RPBE": [0.0, 0.0, 0.0], "range": [0.0, 0.0, 0.0], "range_without_RPBE": [0.0, 0.0, 0.0]}}}, "in_rev-vdW-DF2": {"apart": {"RuO4*": "Ru to 1 Ru and 4 Si; O to 2 Si (×2); O to 1 Si (×2)"}, "along_the_path": {"before": {"eV_against_the_top_on_the_structures_mesh": -0.05, "parting_Ru1–O4_Å": 2.31, "bonded": "Ru to 1 Ru and 3 Si; O to 1 Si (×2); O to 2 Si (×2)"}, "top": {"eV_against_the_top_on_the_structures_mesh": 0.0, "parting_Ru1–O4_Å": 2.53, "bonded": "Ru to 1 Ru and 3 Si; O to 1 Si (×2); O to 2 Si (×2)"}, "after": {"eV_against_the_top_on_the_structures_mesh": -0.19, "parting_Ru1–O4_Å": 3.16, "bonded": "Ru to 1 Ru and 3 Si; O to 1 Si (×2); O to 2 Si (×2)"}}, "at_the_top": {"bonds_to_the_slab_Å": {"Ru1–Si(l)": [2.34, 2.48, 2.52], "Ru1–Ru(s)": [3.01], "O2–Si(l)": [1.62], "O3–Si(l)": [1.73, 1.81], "O4–Si(l)": [1.71, 1.77], "O5–Si(l)": [1.62]}, "own_bonds_Å": {"Ru1–O2": 2.01, "Ru1–O3": 2.19, "Ru1–O5": 2.0}, "bader_charge_e": -5.15, "bader_charges_e": {"Ru1": 0.48, "O2": -1.31, "O3": -1.49, "O4": -1.55, "O5": -1.28}, "work_function_eV": {"the_layer_alone": 5.05, "with_it": 5.41}, "wavenumbers_cm-1": "81 129 137 179 190 208 318 432 441 455 497 538 584 722 728", "structure_Å": "Ru1 0.00 0.00 2.68; O2 1.83 -0.77 3.02; O3 -2.13 0.46 2.51; O4 -1.30 -2.17 2.54; O5 0.26 1.96 2.97; Ru(s) 0.36 0.16 -0.30; Si(l) 1.98 -0.78 1.40; Si(l) -1.73 -0.90 1.38; Si(l) 0.40 2.10 1.35; Si(l) -2.48 1.64 1.29; Si(l) -1.03 -3.35 1.34"}}, "notes": ["On the clean face, the saddle's mode hardly changes the reacting Ru–O distance, so it's mainly another motion, such as a turn, a slide or an approach to the slab."], "doubts": ["Some of these results are doubtful; see the notes after them."], "notes_on_the_results": {"doubts": ["On PET-MAD 13 of 64 starts of RuO4* broke up, so it may split as it lands. Its state is only the lowest that stayed whole.", "On a rigid slab the saddle has no imaginary mode, so its lowest one is left out of the rates.", "The top moves an atom of the slab or the layer by 0.88 Å, so it doesn't simply lie on the face as that was cut."]}, "run_times": ["a search for a fragment's layers with the learned potential PET-MAD (86 atoms): 1,168 s on 16 vCPUs (AMD EPYC).", "anneals by molecular dynamics, and relaxations with a learned potential, and not DFT (76 atoms): 113 s on one shared H100.", "relaxations with a learned potential, and not DFT (76 atoms): 2 s on one shared H100.", "rev-vdW-DF2 relaxation of a slab in our DFT code, 5 runs (76 atoms): 38 to 100 s each on 16 vCPUs (AMD EPYC).", "rev-vdW-DF2 single point on a slab in our DFT code, with a search for lower electronic states, 5 runs (76 to 81 atoms): 15 to 334 s each on 16 vCPUs (AMD EPYC, Intel Xeon).", "a search for a fragment's poses with the learned potential PET-MAD (81 atoms): 549 s on 16 vCPUs (AMD EPYC).", "a search for a step's saddles with the learned potential PET-MAD, 2 runs (81 atoms): 1,942 to 2,200 s each on 16 vCPUs (AMD EPYC).", "rev-vdW-DF2 search for a saddle and its ends in our DFT code, with the learned potential PET-MAD choosing the steps (81 atoms): 539 s on 16 vCPUs (AMD EPYC).", "r²SCAN+rVV10 single point on a slab in our DFT code, with a search for lower electronic states, 3 runs (76 to 81 atoms): 104 to 215 s each on 16 vCPUs (AMD EPYC, Intel Xeon).", "optB88-vdW single point on a slab in our DFT code, with a search for lower electronic states, 3 runs (76 to 81 atoms): 29 to 131 s each on 16 vCPUs (AMD EPYC, Intel Xeon).", "RPBE single point on a slab in our DFT code, with a search for lower electronic states, 3 runs (76 to 81 atoms): 27 to 60 s each on 16 vCPUs (AMD EPYC, Intel Xeon).", "rev-vdW-DF2 force constants of an adsorbate by finite differences in our DFT code (81 atoms): 466 s on 16 vCPUs (AMD EPYC)."]}